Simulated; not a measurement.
{"formula": "Pt7Cu4", "space_group": "P1", "property": "plasma frequency and Fermi velocity", "method": {"name": "r²SCAN", "program": "The DFT code and BoltzTraP2 26.3.1", "known_error": "In our tests on 28 metals, its plasma frequencies missed the measured ones by 13% in the median and were mostly too high, most of all in the magnets Fe and FeSn, at 1.7 and 2.6 times the measured."}, "notes": ["BoltzTraP2 interpolated the bands from 5548 irreducible k-points. The sums over the Fermi surface are at 300 K, without spin–orbit coupling. The plasma frequency is Drude's, unscreened. All electrons are taken to have one mean free path λ, which isn't calculated. Correlations that make electrons heavier are left out."], "caution": "The crystal's structure or ground state is in some doubt; see the notes after the results.", "values": {"plasma_frequency_eV": 2.6, "rms_fermi_velocity_1e5_m_per_s": 1.87, "resistivity_times_mean_free_path_1e-16_ohm_m2": 16.4, "lowest_plasma_frequency_eV": 2.29, "highest_plasma_frequency_eV": 2.85, "resistivity_times_mean_free_path_along_best_axis_1e-16_ohm_m2": 14.5, "resistivity_times_mean_free_path_along_worst_axis_1e-16_ohm_m2": 20.5}, "structure": {"cell": {"a": 4.693, "b": 4.689, "c": 7.184, "alpha": 96.11, "beta": 90.19, "gamma": 99.7}, "sites": [["Pt", "1a", 0, 0, 0], ["Pt", "1a", 0.0825, 0.5364, 0.1896], ["Pt", "1a", 0.1786, 0.0848, 0.3668], ["Pt", "1a", 0.3642, 0.1706, 0.7175], ["Pt", "1a", 0.4567, 0.7195, 0.903], ["Pt", "1a", 0.6303, 0.8096, 0.2833], ["Pt", "1a", 0.907, 0.4514, 0.8057], ["Cu", "1a", 0.2725, 0.628, 0.5449], ["Cu", "1a", 0.5434, 0.267, 0.0911], ["Cu", "1a", 0.7237, 0.3583, 0.4546], ["Cu", "1a", 0.8155, 0.9023, 0.6333]], "relaxed_in": "r²SCAN", "starting_structure": "a calculated one from the Alexandria database"}, "ground_state": {"method": "r²SCAN", "program": "dft", "energy_above_hull_meV_per_atom": 50, "magnetic_order": "none"}, "notes_on_the_results": {"notes": ["The plasma frequency is 2.85 eV at 13° from [11−1], 2.63 at 19° from [011] and 2.29 at 12° from a, with a root mean square of 2.60. On their own k-mesh, these sums have 1.04 states per eV and atom at the Fermi level.", "The resistivity times λ is 14.5 × 10⁻¹⁶ Ω m² at 18° from [11−1], 15.5 at 11° from [011] and 20.5 at 14° from a, with a harmonic mean of 16.4.", "The remaining notes are on the crystal's structure and ground state.", "Another structure of this formula, one from Alexandria in space group P-1, lies 16 meV per atom below the crystal."]}, "run_times": {"this_property": ["r²SCAN single point with band energies, 15 runs (11 atoms, 324 k-points): from 21 s (bands at 242 k-points) to 1.9 min (bands at 793 k-points) on 16 vCPUs, summing to 17 min.", "BoltzTraP2, band interpolation and Boltzmann transport, 3 runs (11 atoms, 8 bands): from 8 s (674 irreducible k-points) to 19 s (1,924 irreducible k-points) on 4 vCPUs (Intel Xeon), summing to 36 s.", "BoltzTraP2, band interpolation and Boltzmann transport (11 atoms, 8 bands, 5,548 irreducible k-points): 76 s on 32 vCPUs (Intel Xeon).", "Together these used 5.2 vCPU-hours."]}}